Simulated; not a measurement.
{"formula": "KBaYBr6", "space_group": "P-31c", "property": "Bader charges", "method": {"name": "r²SCAN+rVV10, with Bader's analysis of the density", "program": "our DFT code", "known_error": "In our tests on over 100 crystals, our DFT code's and VASP's mean charges of an element differed by 0.01 e in the median, and by about 0.3 e at most, in perchlorates, where our DFT code's match a calculation with all the electrons."}, "notes": ["A Bader charge is not an oxidation state: in a salt it's usually smaller, and in an alloy it also counts how the atoms share the space.", "Our own script averages the atoms' charges, and gives any maximum of the density on a bond between two like atoms of a non-metal or metalloid to those atoms.", "The remaining notes are on the crystal's structure and ground state.", "The gap of a halide in r²SCAN+rVV10 is typically 25 to 35% too narrow, by our tests."], "values": {"mean_charges_e": {"K": 0.86, "Ba": 1.58, "Y": 2.1, "Br": -0.76}, "mean_basin_volumes_Å3": {"K": 22.5, "Ba": 28.9, "Y": 14.7, "Br": 44.7}}, "structure": {"cell": {"a": 7.874, "c": 12.846}, "sites": [["K", "2b", 0, 0, 0], ["Ba", "2c", "1/3", "2/3", 0.25], ["Y", "2d", "2/3", "1/3", 0.25], ["Br", "12i", 0.0401, 0.3779, 0.6252]], "relaxed_in": "r²SCAN+rVV10", "starting_structure": "a calculated one from the Alexandria database"}, "ground_state": {"method": "r²SCAN+rVV10", "program": "our DFT code", "energy_above_hull_meV_per_atom": 62, "magnetic_order": "none"}, "notes_on_the_results": {"notes": ["The basins leave out 3% of the cell, where the density is under 0.001 electrons per bohr³."]}, "run_times": {"this_property": ["Our DFT code, r²SCAN+rVV10 single point with Bader charges (18 atoms, 75 k-points): 14 s on 16 vCPUs (Intel Xeon)."]}}